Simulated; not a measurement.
{"formula": "BaMg2P2", "space_group": "I4/mmm", "property": "effective masses", "method": {"name": "r²SCAN without spin–orbit coupling or phonons, as the bare bands' conductivity masses, averaged over each edge's carriers at 300 K", "program": "The DFT code and BoltzTraP2 26.3.1", "known_error": "In our tests against HSE06 with spin–orbit coupling, r²SCAN's mean masses were 8% off for the electrons of 12 semiconductors and 13% off for the holes of nine, which were mostly too light."}, "notes": ["A carrier's mass is the harmonic mean over directions.", "The distance to the next band is the least at one k-point, among the states within 0.1 eV of the edge.", "Coordinates of k are in the reciprocal axes of the conventional cell."], "structure": {"cell": {"a": 4.238, "c": 13.441}, "sites": [["Ba", "2a", 0, 0, 0], ["Mg", "4d", 0, 0.5, 0.25], ["P", "4e", 0, 0, 0.3596]], "relaxed_in": "r²SCAN", "starting_structure": "a calculated one from the Alexandria database"}, "values": {"electron_mass_mₑ": 0.36, "electron_masses_by_direction_mₑ": {"in the ab plane": 0.38, "along c": 0.32}, "electron_density_of_states_mass_mₑ": 0.34, "effective_density_of_conduction_states_at_300_K_per_cm3": 4.9e+18, "conduction_bottom_at": "zone-boundary point k = (0, 0, 1)", "distance_to_the_next_conduction_band_eV": 0.1, "hole_mass_mₑ": 0.6, "hole_masses_by_direction_mₑ": {"in the ab plane": 0.93, "along c": 0.35}, "hole_density_of_states_mass_mₑ": 1.6, "effective_density_of_valence_states_at_300_K_per_cm3": 5.2e+19, "valence_top_at": "near k = (0.2, 0.2, 0)", "distance_to_the_next_valence_band_eV": 0.65}, "ground_state": {"method": "r²SCAN", "program": "dft", "energy_above_hull_meV_per_atom": 31, "magnetic_order": "none"}, "notes_on_the_results": {"notes": ["The remaining notes are on the crystal's structure and ground state.", "The crystal lies 31 meV per atom above another structure of this formula, one from the Materials Project in space group P-3m1.", "At its size, the gap in r²SCAN is typically 20 to 40% too narrow, by our tests, and can be under half the real one."]}, "run_times": {"this_property": ["r²SCAN single point with band energies, 7 runs (5 atoms, 72 k-points): from 5 s (bands at 1 k-point) to 14 s (bands at 249 k-points) on 4 vCPUs, summing to 76 s.", "BoltzTraP2, band interpolation and Boltzmann transport (5 atoms, 5 bands, 699 irreducible k-points): 29 s on 4 vCPUs (AMD EPYC).", "Together these used 7.0 vCPU-minutes."]}}